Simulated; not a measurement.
{"formula": "La3AlO", "space_group": "Pm-3m", "property": "surface energy and work function", "of": {"face": "(1 1 1)", "termination": "half a plane of O, with La3Al at 1.45 Å beneath it as cut"}, "method": {"name": "r²SCAN+rVV10 on a slab", "program": "dft", "known_error": "In our r²SCAN tests, work functions were 0.2 eV too low on average and up to 0.7 (37 faces of 16 crystals), and five elements' mean surface energies within 21% of measurement; compounds' are untested."}, "notes": ["The surface stress is rough: in our test on one face of a metal, it went from 0.8 to 1.9 N/m with the mesh and the thickness.", "The cut leaves half of one plane on each side, and a face that ends in a whole plane can have very different values.", "The cut breaks 13.8 La–Al (3.55 Å), 13.8 La–La (3.55 Å) and 6.9 La–O (2.51 Å) bonds per nm², for the two new faces together.", "The slab is bare and stoichiometric. A learned potential (PET-OMat) chose its cut and starting positions, from which r²SCAN+rVV10 relaxed it. A reconstruction may have been missed, and no other thickness was tried."], "structure": {"cell": {"a": 5.018}, "sites": [["La", "3c", 0, 0.5, 0.5], ["Al", "1a", 0, 0, 0], ["O", "1b", 0.5, 0.5, 0.5]], "relaxed_in": "r²SCAN+rVV10", "starting_structure": "a calculated one from the Materials Project", "slab": {"atoms": 40, "thickness_A": 11.6, "surface_cell": {"a": 7.1, "b": 12.29, "gamma": 90.0}}}, "values": {"surface_energy_J_per_m2": 1.22, "work_function_eV": 3.26, "tensile_surface_stress_averaged_over_directions_N_per_m": 0.6, "outer_atoms_move_out_from_slab_middle_A": {"O": -0.4}}, "ground_state": {"method": "r²SCAN+rVV10", "program": "dft", "energy_above_hull_meV_per_atom": 0, "magnetic_order": "none"}, "notes_on_the_results": {"notes": ["Another cut of this face gives 1.23 J/m², as the mean of its two sides."]}, "run_times": {"this_property": ["The learned potential PET-OMat, first guess at the structure, which DFT may not use (5 atoms): 8 s on 4 vCPUs (AMD EPYC).", "The learned potential PET-OMat, screening and relaxations of candidate slabs, 3 runs (at most 96 atoms): from 39 s (1 face) to 2.1 min (7 faces) on 16 vCPUs, summing to 3.7 min.", "r²SCAN+rVV10 relaxation in a fixed cell (15 atoms, 64 k-points, cell with vacuum, 5 steps): 36 s on 4 vCPUs (AMD EPYC 9R45).", "r²SCAN+rVV10 relaxation in a fixed cell (40 atoms, 18 k-points, cell with vacuum, 5 steps): 44 s on 16 vCPUs (Intel Xeon 6975P-C).", "r²SCAN+rVV10 single point, 4 runs: from 17 s (5 atoms, 1,573 k-points) to 2.0 min (10 atoms, 920 k-points) on 4 vCPUs, summing to 3.8 min.", "r²SCAN+rVV10 single point (40 atoms, 40 k-points, cell with vacuum): 65 s on 16 vCPUs (AMD EPYC).", "r²SCAN+rVV10 relaxation in a fixed cell, 3 runs (cell with vacuum): from 27 s (20 atoms, 36 k-points, 4 steps) to 54 s (30 atoms, 24 k-points, 6 steps) on 16 vCPUs (AMD EPYC), summing to 1.9 min.", "r²SCAN+rVV10 single point, 3 runs (cell with vacuum): from 22 s (20 atoms, 64 k-points) to 50 s (30 atoms, 48 k-points) on 16 vCPUs (AMD EPYC), summing to 1.7 min.", "r²SCAN+rVV10 single point, 2 runs (5 atoms): 31 s (1,472 k-points) and 34 s (1,672 k-points) on 4 vCPUs (AMD EPYC).", "Together these used 2.8 vCPU-hours.", "These runs were for 5 cuts of its faces together."]}}